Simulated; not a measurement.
{"formula": "Mg3In4Ga", "space_group": "I4/mmm", "property": "plasma frequency and Fermi velocity", "method": {"name": "r²SCAN", "program": "The DFT code and BoltzTraP2 26.3.1", "known_error": "In our tests on 28 metals, its plasma frequencies missed the measured ones by 13% in the median and were mostly too high, most of all in the magnets Fe and FeSn, at 1.7 and 2.6 times the measured."}, "notes": ["BoltzTraP2 interpolated the bands from 2248 irreducible k-points. The sums over the Fermi surface are at 300 K, without spin–orbit coupling. The plasma frequency is Drude's, unscreened. All electrons are taken to have one mean free path λ, which isn't calculated. Correlations that make electrons heavier are left out."], "structure": {"cell": {"a": 4.528, "c": 17.592}, "sites": [["Mg", "2a", 0, 0, 0], ["Mg", "4e", 0, 0, 0.2488], ["In", "8g", 0, 0.5, 0.1251], ["Ga", "2b", 0, 0, 0.5]], "relaxed_in": "r²SCAN", "starting_structure": "a calculated one from the Alexandria database"}, "values": {"plasma_frequency_eV": 7.49, "rms_fermi_velocity_1e5_m_per_s": 11.6, "resistivity_times_mean_free_path_1e-16_ohm_m2": 10.8, "lowest_plasma_frequency_eV": 6.08, "highest_plasma_frequency_eV": 8.1, "resistivity_times_mean_free_path_along_best_axis_1e-16_ohm_m2": 9.45, "resistivity_times_mean_free_path_along_worst_axis_1e-16_ohm_m2": 15.3}, "ground_state": {"method": "r²SCAN", "program": "dft", "energy_above_hull_meV_per_atom": 51, "magnetic_order": "none"}, "notes_on_the_results": {"notes": ["The plasma frequency is 8.10 eV in the ab plane and 6.08 along c, with a root mean square of 7.49. On their own k-mesh, these sums have 0.36 states per eV and atom at the Fermi level.", "The resistivity times λ is 9.45 × 10⁻¹⁶ Ω m² in the ab plane and 15.3 along c, with a harmonic mean of 10.8.", "The remaining notes are on the crystal's structure and ground state.", "The crystal's relaxation began in space group C2/m with 8 atoms in the primitive cell, and ended within 0.03 Å of the higher symmetry of space group I4/mmm."]}, "run_times": {"this_property": ["r²SCAN single point with band energies, 7 runs (8 atoms, 243 k-points): from 7 s (bands at 116 k-points) to 30 s (bands at 2,248 k-points) on 16 vCPUs (AMD EPYC), summing to 94 s.", "BoltzTraP2, band interpolation and Boltzmann transport, 4 runs (8 atoms, 7 bands): from 11 s (814 irreducible k-points) to 27 s (2,248 irreducible k-points) on 4 vCPUs (AMD EPYC), summing to 70 s.", "Together these used 30 vCPU-minutes."]}}